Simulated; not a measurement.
{"formula": "InCrSeF2", "space_group": "P4/mmm", "property": "Bader charges", "method": {"name": "r²SCAN, with Bader's analysis of the density", "program": "our DFT code", "known_error": "In our tests on over 100 crystals, our DFT code's and VASP's mean charges of an element differed by 0.01 e in the median, and by about 0.3 e at most, in perchlorates, where our DFT code's match a calculation with all the electrons."}, "notes": ["A Bader charge is not an oxidation state: in a salt it's usually smaller, and in an alloy it also counts how the atoms share the space.", "Our own script averages the atoms' charges, and gives any maximum of the density on a bond between two like atoms of a non-metal or metalloid to those atoms.", "Electrons between the atoms, as in an electride, count as an atom's unless the density has a maximum there.", "The remaining notes are on the crystal's structure and ground state.", "Without a U, r²SCAN can turn an insulating oxide or halide with moments into a metal.", "r²SCAN can give a metal moments that are too large, or that the real one lacks, and can choose the wrong order."], "values": {"mean_charges_e": {"In": 0.88, "Cr": 1.61, "Se": -0.88, "F": -0.8}, "mean_basin_volumes_Å3": {"In": 23.0, "Cr": 10.2, "Se": 26.9, "F": 14.3}}, "structure": {"cell": {"a": 4.016, "c": 5.492}, "sites": [["In", "1a", 0, 0, 0], ["Cr", "1d", 0.5, 0.5, 0.5], ["Se", "1c", 0.5, 0.5, 0], ["F", "2e", 0, 0.5, 0.5]], "relaxed_in": "r²SCAN", "starting_structure": "a calculated one from the Alexandria database"}, "ground_state": {"method": "r²SCAN", "program": "our DFT code", "energy_above_hull_meV_per_atom": 157, "magnetic_order": "ferromagnetic"}, "run_times": {"this_property": ["Our DFT code, r²SCAN single point with Bader charges (5 atoms, 1,008 k-points, spin-polarised): 51 s on 4 vCPUs (Intel Xeon)."]}}